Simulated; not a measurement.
{"case": "Bi in place of Si at the interface of WSi₂(110) on Si(111)", "method": "The results below are calculated by density functional theory, and not measured. Each follows the name of its functional. The learned potential PET-MAD relaxed 225 starting structures. From its lowest, undistorted sites and displacements of the best, r²SCAN in our DFT code (PAW, 500 eV, Gaussian smearing of 0.1 eV) relaxed 27 to 0.02 eV/Å on a shifted 3×3 k-mesh, and gave the listed sites' values on 6×6. The slab has a dipole correction. Its two ends are held, at the distance that PET-MAD's relaxation or else the clean cell gave, unless r²SCAN's stress across it was over 0.3 GPa and so reset that. HSE06, also in our DFT code, ran on the whole cell at r²SCAN's structures. Its value is its difference from r²SCAN on 4×4, added to r²SCAN's. Taking that on 3×3 instead moves the energies and shifts that are given by up to 0.03 eV. For 3 of HSE06's sites our DFT code warned that a state with a gap or unpaired electrons might lie lower, which wasn't pursued. Band edges are the bulk crystal's in the same functional, placed in the cell by the potential at its atoms. For the lower density, only each region's lowest site, and any undistorted rival of a distorted one, were relaxed again by r²SCAN in a wider cell, with spin where they had it and values on 3×3. The meshes leave a change of under about 0.03 eV between the densities unresolved. A site has spin only where a moment is given. Nothing has spin–orbit coupling.", "check_against_measurements": "This method failed its check against measurements: r²SCAN missed 14 segregation and partition energies at silicides and germanides by 0.46 eV (root mean square), against 0.28 eV for guessing zero, though nearly all of those rest on one study each and about half weren't at equilibrium. Its shifts at the lowest site missed 22 measured changes in the effective barrier, mostly at unknown densities of dopant, by 0.26 eV, against 0.29 eV for guessing no change, and had the right sign for only 11 of the 15 that were 0.1 eV or more. No measurement tested the segregation energy from the semiconductor's interior, which site is lowest, the barriers themselves, or any value in HSE06 or at the lower density.", "numerical_checks": "In 24 cases at contacts, r²SCAN single points in VASP came within 0.08 eV of our DFT code's for one segregation energy each and any shift, and a finer k-mesh moved those by up to 0.04 eV. A longer search found no lower site for that energy but for a form of Se in Si that only a dense sheet can take. A slab thinner by a fifth moved four dopants' energies at one contact by up to 0.07 eV from the semiconductor's interior and 0.13 eV from the metal's.", "limits": "This is one ordered interface at 0 K, with one dopant atom in each cell. It has no steps, dislocations, vacancies, clusters or second phases, which can dominate a real sample, and nothing tests whether so much of the dopant would dissolve.", "interface": "Calculated figures here are r²SCAN's, unless another method is named. WSi₂ (C11b, space group I4/mmm, with a = 3.21 and c = 7.80 Å before straining) is laid with its (110) face on Si(111), and its [0 0 1] direction along the semiconductor's [1 −1 0]. The semiconductor has r²SCAN's own lattice, and the contact is strained to fit it, by −1.3% along that direction and −2.1% across it. That leaves it under a mean compression of 7.7 GPa, which a relaxed film lacks. That stress raises a dopant's energy inside the contact by about 0.24 eV for each 5 Å³ that it adds, and does the opposite for one that shrinks the crystal. This orientation was picked because it fits a small cell, and needn't be the one in which a real film grows. The Si ends in a plane of 4 Si, with 1 bond between those atoms. The next plane has 1 Si, and the one over it 6 Si and 3 W. At the interface, 1 Si lies off the contact's own sites, and is counted with it. The bonds from the semiconductor to the contact, up to 1.2 times the sum of the covalent radii, are 4 Si–W of 2.58 to 2.68 Å and 3 Si–Si of 2.31 to 2.55 Å. The slab has 29 Å of the semiconductor under 16 Å of the contact. The contact's far face is held on the strained crystal's sites, and is bare. Hydrogen closes every bond of the semiconductor's far face. The learned potential PET-MAD searched over where each crystal ends and how the two lie, with single atoms of W and Si added or removed, and r²SCAN relaxed 7 of its lowest structures. The lowest of those was taken. Short anneals with that potential then found no lower arrangement of the same atoms. The search may have missed a lower structure, and kept only abrupt ones, so any mixing or further reaction of the two crystals is left out. The structure wasn't compared with a measured one.", "definitions": "The segregation energy is that of the cell with Bi on the lowest site found at the interface, less that with it on the lowest found in one side's interior, both in place of Si. It is negative where the dopant prefers the interface, which reaches from about 3.9 Å under the boundary to 3.3 Å over it. The boundary is the height at which Si, below, meets WSi₂. The energies in sites count from that lowest site at the interface. Every cell is neutral and has one dopant, so in an interior too the dopants form a sheet. Its carriers can pass to the other side, 1 to 2 nm away, so that reference isn't a bulk crystal's at a set Fermi level. The shift is the doped cell's barrier for electrons less the clean cell's, from the electrostatic potential at the deep atoms of each side, so that it includes any band bending in the first 1 to 2 nm. The barrier for holes changes by as much the other way. A barrier lies between the Fermi level and a band edge of bulk Si, and is negative where the Fermi level is in that band. Bi was also tried in place of W or as an interstitial, with DFT only where the potential put that near the lowest. Sites that replace different atoms are compared at the chemical potentials that the crystals Si and WSi₂ set.", "warnings": ["Some of these results are doubtful; see the notes after them."], "dopant_density_in_1e14_per_cm2": 1.95, "segregation_energy_eV": {"from the interior of Si": {"r2SCAN": -0.92, "HSE06": -1.04}, "from the interior of WSi₂": {"r2SCAN": -4.5, "HSE06": -4.46}}, "electron_barrier_shift_eV": {"r2SCAN": null, "HSE06": null}, "lowest_site_at_the_interface": {"relaxed_in": "r2SCAN", "place": "the first atomic layer of Si", "sort": "in place of Si", "height_over_the_boundary_A": -0.6, "neighbours": "5 Si at 2.69 to 3.00 Å and 1 W at 3.01 Å", "replaces_atom": 72, "an_atom_beside_it_bonds_to_one_beside_its_copy_in_the_next_cell": true, "largest_move_of_another_atom_A": 1.1}, "partition_energy_eV": {"inside WSi₂ less inside Si": {"r2SCAN": 3.57, "HSE06": 3.42}}, "barriers_eV": {"r2SCAN": {"clean": {"for electrons": 0.31, "for holes": 0.47}}, "HSE06": {"clean": {"for electrons": 0.44, "for holes": 0.72}}}, "at_a_lower_density_in_r2SCAN": {"dopant_density_in_1e14_per_cm2": 0.49, "segregation_energy_eV": {"from the interior of Si": -0.73, "from the interior of WSi₂": -4.21}, "electron_barrier_shift_eV": -0.16, "neighbours_at_the_interface": "4 Si at 2.63 to 2.76 Å"}, "sites": [{"relaxed_in": "r2SCAN", "place": "the interior of Si", "sort": "in place of Si", "height_over_the_boundary_A": -16.1, "neighbours": "4 Si at 2.62 to 2.65 Å", "replaces_atom": 35, "counts_as_the_interface": false, "energy_eV": {"r2SCAN": 0.92, "HSE06": 1.04}, "raises_the_upper_ends_levels_against_the_lowers_by_eV": {"r2SCAN": 0.39}}, {"relaxed_in": "r2SCAN", "place": "the sixth atomic layer of Si", "sort": "in place of Si", "height_over_the_boundary_A": -7.6, "neighbours": "4 Si at 2.61 to 2.66 Å", "replaces_atom": 49, "counts_as_the_interface": false, "energy_eV": {"r2SCAN": 0.86}, "raises_the_upper_ends_levels_against_the_lowers_by_eV": {"r2SCAN": 0.32}}, {"relaxed_in": "r2SCAN", "place": "the third atomic layer of Si", "sort": "in place of Si", "height_over_the_boundary_A": -3.2, "neighbours": "4 Si at 2.62 to 3.08 Å", "replaces_atom": 74, "largest_move_of_another_atom_A": 0.9, "counts_as_the_interface": true, "energy_eV": {"r2SCAN": 0.27, "HSE06": 0.35}, "electron_barrier_shift_eV": {"r2SCAN": -0.24, "HSE06": -0.34}}, {"relaxed_in": "r2SCAN", "place": "the second atomic layer of Si", "sort": "in place of Si", "height_over_the_boundary_A": -1.4, "neighbours": "4 Si at 2.64 to 2.76 Å", "replaces_atom": 75, "counts_as_the_interface": true, "energy_eV": {"r2SCAN": 0.28}, "electron_barrier_shift_eV": {"r2SCAN": -0.27}}, {"relaxed_in": "r2SCAN", "place": "the second atomic layer of Si", "sort": "in place of Si", "height_over_the_boundary_A": -1.3, "neighbours": "3 Si at 2.62 to 2.98 Å", "replaces_atom": 71, "an_atom_beside_it_bonds_to_one_beside_its_copy_in_the_next_cell": true, "largest_move_of_another_atom_A": 0.9, "counts_as_the_interface": true, "energy_eV": {"r2SCAN": 0.15, "HSE06": 0.2}, "electron_barrier_shift_eV": {"r2SCAN": null, "HSE06": null}}, {"relaxed_in": "r2SCAN", "place": "the first atomic layer of Si", "sort": "in place of Si", "height_over_the_boundary_A": -0.6, "neighbours": "3 Si at 2.70 to 2.84 Å and 1 W at 2.93 Å", "replaces_atom": 80, "moved_off_that_site_A": 0.4, "largest_move_of_another_atom_A": 0.7, "counts_as_the_interface": true, "energy_eV": {"r2SCAN": 0.23}, "electron_barrier_shift_eV": {"r2SCAN": 0.01}}, {"relaxed_in": "r2SCAN", "place": "the first atomic layer of Si", "sort": "in place of Si", "height_over_the_boundary_A": -0.6, "neighbours": "5 Si at 2.69 to 3.00 Å and 1 W at 3.01 Å", "replaces_atom": 72, "an_atom_beside_it_bonds_to_one_beside_its_copy_in_the_next_cell": true, "largest_move_of_another_atom_A": 1.1, "counts_as_the_interface": true, "energy_eV": {"r2SCAN": 0.0, "HSE06": 0.0}, "electron_barrier_shift_eV": {"r2SCAN": null, "HSE06": null}}, {"relaxed_in": "r2SCAN", "place": "the first atomic layer of Si", "sort": "in place of Si", "height_over_the_boundary_A": -0.6, "neighbours": "5 Si at 2.70 to 3.00 Å and 1 W at 3.03 Å", "replaces_atom": 112, "moved_off_that_site_A": 0.8, "an_atom_beside_it_bonds_to_one_beside_its_copy_in_the_next_cell": true, "largest_move_of_another_atom_A": 1.0, "counts_as_the_interface": true, "energy_eV": {"r2SCAN": 0.18}, "electron_barrier_shift_eV": {"r2SCAN": null}}, {"relaxed_in": "r2SCAN", "place": "the interior of WSi₂", "sort": "in place of Si", "height_over_the_boundary_A": 8.9, "neighbours": "5 W at 2.62 to 2.75 Å and 5 Si at 2.65 to 2.77 Å", "replaces_atom": 114, "counts_as_the_interface": false, "energy_eV": {"r2SCAN": 4.5, "HSE06": 4.46}}], "change_in_an_electrons_potential_energy": {"about": "In r²SCAN, with the dopant on that lowest site: the median over the other atoms in slices of 4 Å, against the deep atoms of Si.", "height_over_the_boundary_A": [-29, -26, -22, -17, -13, -10, -6, -2, 2, 6, 10, 15], "eV": [0.0, 0.0, 0.0, 0.0, 0.0, -0.01, -0.02, -0.02, 0.03, 0.04, 0.04, 0.03]}, "why_null": ["For r²SCAN's shift, HSE06's shift and a shift in sites: a site's form may exist only in a dense sheet, and no wider cell bore it out."], "structures": {"about": "Cartesian positions in Å, both relaxed in r²SCAN. The doped one has the lowest site at the interface, and began from PET-MAD's relaxed structure. Atoms count from 1.", "cell": [[7.6993, 0.0, 0.0], [-3.8496, 6.6678, 0.0], [0.0, 0.0, 59.8041]], "boundary_z": 37.51, "held_atoms": [1, 2, 8, 9, 15, 16, 22, 23, 29, 30, 31, 32, 119, 120, 121, 122, 123, 124, 131, 132, 133, 134, 135, 136, 143, 144, 145, 146, 147, 148], "clean": ["Si -1.917 3.328 7.995", "Si 0.008 4.440 8.755", "Si 0.008 4.440 11.109", "Si 1.932 5.551 11.896", "Si 1.933 5.552 14.252", "Si -3.842 6.663 15.039", "Si -3.842 6.663 17.396", "Si -3.842 6.662 7.995", "Si 1.932 1.106 8.755", "Si 1.933 1.106 11.110", "Si 3.857 2.218 11.896", "Si 3.858 2.218 14.252", "Si -1.917 3.329 15.039", "Si -1.917 3.329 17.396", "Si 1.932 3.329 7.995", "Si 3.857 4.440 8.755", "Si 3.858 4.440 11.109", "Si -1.917 5.551 11.896", "Si -1.917 5.551 14.253", "Si 0.007 6.663 15.038", "Si 0.007 6.663 17.396", "Si 0.008 6.662 7.995", "Si 5.782 1.106 8.755", "Si 5.782 1.106 11.109", "Si 0.008 2.217 11.896", "Si 0.008 2.218 14.253", "Si 1.932 3.329 15.038", "Si 1.933 3.330 17.395", "H -1.917 3.329 6.500", "H -3.842 6.662 6.500", "H 1.932 3.328 6.500", "H 0.008 6.662 6.501", "Si 1.932 1.108 18.181", "Si 1.932 1.109 20.538", "Si 3.856 2.219 21.325", "Si 3.856 2.220 23.683", "Si -1.920 3.335 24.466", "Si -1.922 3.340 26.822", "Si 0.005 4.444 27.613", "Si 0.004 4.445 29.971", "Si 1.911 5.591 30.746", "Si 0.008 4.441 18.181", "Si 0.008 4.441 20.538", "Si 1.933 5.551 21.326", "Si 1.934 5.550 23.684", "Si -3.841 6.664 24.466", "Si -3.839 6.664 26.823", "Si 1.939 1.096 27.619", "Si 1.947 1.082 29.980", "Si 3.867 2.220 30.745", "Si 5.781 1.107 18.183", "Si 5.781 1.106 20.540", "Si 0.006 2.219 21.325", "Si 0.005 2.219 23.682", "Si 1.929 3.327 24.472", "Si 1.927 3.322 26.831", "Si 3.845 4.443 27.612", "Si 3.831 4.445 29.969", "Si -1.938 5.519 30.772", "Si 3.857 4.441 18.181", "Si 3.858 4.441 20.538", "Si -1.917 5.554 21.322", "Si -1.915 5.556 23.678", "Si 0.010 6.665 24.467", "Si 0.015 6.665 26.824", "Si 5.789 1.119 27.599", "Si 5.799 1.132 29.952", "Si 0.038 2.221 30.750", "Si 1.887 5.627 33.102", "Si 3.840 6.669 33.913", "Si 0.003 0.014 36.265", "Si 1.736 1.448 37.127", "Si 3.879 2.216 33.101", "Si -1.852 3.227 33.946", "Si 5.869 3.005 36.316", "Si -1.022 5.406 37.786", "Si -1.982 5.466 33.137", "Si -0.116 6.657 33.881", "Si 3.622 0.244 36.222", "Si 5.636 0.777 37.225", "Si 0.079 2.212 33.105", "Si 1.988 3.411 33.840", "Si 2.189 3.600 36.156", "Si 4.218 4.480 37.154", "W 4.984 4.603 39.635", "Si 6.257 2.342 39.584", "Si 7.537 0.152 39.631", "W -0.789 5.693 41.884", "Si 0.506 3.461 41.922", "Si 1.779 1.257 41.906", "W 4.990 0.140 44.168", "Si 2.429 4.581 44.174", "Si 3.705 2.371 44.167", "W 4.986 0.156 39.662", "Si 2.445 4.592 39.517", "Si 3.716 2.389 39.593", "W 6.929 1.263 41.903", "Si 4.345 5.689 41.867", "Si 5.622 3.474 41.872", "W 1.144 2.364 44.180", "Si 2.430 0.133 44.178", "Si -0.146 4.594 44.178", "W 1.142 2.345 39.577", "Si 2.429 0.196 39.635", "Si -0.050 4.551 39.697", "W 3.051 3.469 41.887", "Si 4.354 1.252 41.869", "Si 1.788 5.704 41.866", "W 4.992 4.586 44.171", "Si 6.277 2.358 44.178", "Si 7.554 0.147 44.171", "Si 0.308 3.476 37.419", "W 6.917 1.253 46.458", "Si 4.354 5.692 46.459", "Si 5.630 3.482 46.459", "W 1.144 2.364 48.740", "Si 2.431 0.135 48.746", "Si -0.143 4.594 48.747", "W 3.069 3.476 51.020", "Si 4.356 1.247 51.020", "Si 1.782 5.705 51.020", "W 4.994 4.587 53.304", "Si 6.281 2.358 53.304", "Si 7.556 0.148 53.304", "W 3.068 3.476 46.458", "Si 4.355 1.247 46.457", "Si 1.781 5.705 46.459", "W 4.994 4.587 48.739", "Si 6.280 2.358 48.745", "Si 7.556 0.148 48.746", "W -0.780 5.698 51.020", "Si 0.507 3.469 51.020", "Si 1.782 1.260 51.020", "W 4.994 0.142 53.304", "Si 2.431 4.580 53.304", "Si 3.707 2.371 53.304", "W -0.782 5.699 46.459", "Si 0.505 3.470 46.463", "Si 1.782 1.258 46.463", "W 4.994 0.142 48.739", "Si 2.431 4.580 48.745", "Si 3.706 2.371 48.745", "W 6.919 1.253 51.020", "Si 4.356 5.692 51.020", "Si 5.632 3.482 51.020", "W 1.144 2.364 53.304", "Si 2.431 0.135 53.304", "Si -0.143 4.593 53.304"], "doped": ["Si -1.917 3.328 7.871", "Si 0.008 4.440 8.631", "Si 0.016 4.436 10.987", "Si 1.941 5.548 11.774", "Si 1.947 5.545 14.131", "Si -3.827 6.656 14.919", "Si -3.821 6.653 17.277", "Si -3.842 6.662 7.871", "Si 1.932 1.106 8.631", "Si 1.940 1.102 10.987", "Si 3.866 2.214 11.775", "Si 3.872 2.211 14.132", "Si -1.902 3.322 14.921", "Si -1.895 3.320 17.280", "Si 1.932 3.329 7.871", "Si 3.857 4.440 8.631", "Si 3.865 4.436 10.987", "Si -1.909 5.547 11.775", "Si -1.902 5.545 14.132", "Si 0.023 6.656 14.918", "Si 0.030 6.653 17.276", "Si 0.008 6.662 7.872", "Si 5.782 1.106 8.631", "Si 5.790 1.103 10.987", "Si 0.016 2.214 11.775", "Si 0.022 2.211 14.133", "Si 1.948 3.323 14.919", "Si 1.955 3.321 17.277", "H -1.917 3.329 6.376", "H -3.842 6.662 6.376", "H 1.932 3.328 6.376", "H 0.008 6.662 6.377", "Si 1.955 1.097 18.060", "Si 1.961 1.095 20.417", "Si 3.884 2.205 21.209", "Si 3.890 2.202 23.567", "Si -1.880 3.316 24.335", "Si -1.873 3.317 26.685", "Si 0.042 4.420 27.498", "Si 0.048 4.421 29.856", "Si 1.991 5.555 30.547", "Si 0.031 4.431 18.066", "Si 0.037 4.429 20.425", "Si 1.962 5.538 21.217", "Si 1.968 5.534 23.578", "Si -3.805 6.649 24.362", "Si -3.799 6.646 26.724", "Si 1.978 1.079 27.527", "Si 1.985 1.064 29.896", "Si 3.903 2.196 30.681", "Si 5.804 1.096 18.066", "Si 5.810 1.092 20.425", "Si 0.038 2.204 21.206", "Si 0.045 2.200 23.563", "Si 1.966 3.308 24.362", "Si 1.969 3.301 26.723", "Si 3.903 4.412 27.484", "Si 3.909 4.400 29.835", "Si -1.888 5.496 30.680", "Si 3.879 4.431 18.066", "Si 3.886 4.429 20.425", "Si -1.888 5.543 21.208", "Si -1.881 5.542 23.566", "Si 0.044 6.649 24.362", "Si 0.053 6.648 26.723", "Si 5.827 1.109 27.493", "Si 5.838 1.125 29.849", "Si 0.076 2.207 30.670", "Si 1.984 5.568 32.869", "Si 3.877 6.638 33.801", "Si -0.027 0.015 36.162", "Bi 2.111 1.453 36.930", "Si 3.915 2.196 33.061", "Si -1.823 3.215 33.895", "Si 5.763 3.013 36.272", "Si -0.872 5.563 37.781", "Si -1.916 5.445 33.055", "Si 0.022 6.592 33.693", "Si 4.389 -0.624 35.894", "Si 5.661 0.807 37.181", "Si 0.108 2.198 33.037", "Si 2.015 3.408 33.774", "Si 1.964 4.144 36.031", "Si 4.178 4.551 37.144", "W 4.979 4.601 39.634", "Si 6.241 2.351 39.598", "Si 7.528 0.149 39.602", "W -0.792 5.701 41.899", "Si 0.499 3.469 41.921", "Si 1.770 1.260 41.909", "W 4.988 0.143 44.173", "Si 2.425 4.583 44.169", "Si 3.701 2.372 44.165", "W 4.981 0.154 39.642", "Si 2.437 4.587 39.528", "Si 3.701 2.390 39.587", "W 6.920 1.263 41.904", "Si 4.341 5.692 41.854", "Si 5.617 3.479 41.874", "W 1.139 2.366 44.185", "Si 2.426 0.135 44.177", "Si -0.150 4.597 44.178", "W 1.113 2.362 39.622", "Si 2.395 0.202 39.646", "Si -0.075 4.555 39.700", "W 3.049 3.473 41.895", "Si 4.351 1.255 41.860", "Si 1.783 5.706 41.862", "W 4.987 4.588 44.175", "Si 6.273 2.360 44.174", "Si 7.550 0.148 44.168", "Si 0.172 3.371 37.454", "W 6.915 1.254 46.460", "Si 4.352 5.693 46.456", "Si 5.627 3.483 46.456", "W 1.142 2.365 48.741", "Si 2.430 0.136 48.745", "Si -0.145 4.594 48.745", "W 3.069 3.476 51.021", "Si 4.356 1.247 51.021", "Si 1.782 5.705 51.021", "W 4.994 4.587 53.304", "Si 6.281 2.358 53.304", "Si 7.556 0.148 53.304", "W 3.065 3.477 46.460", "Si 4.352 1.249 46.455", "Si 1.779 5.706 46.455", "W 4.992 4.588 48.740", "Si 6.279 2.359 48.743", "Si 7.554 0.149 48.743", "W -0.780 5.698 51.021", "Si 0.507 3.469 51.021", "Si 1.782 1.260 51.021", "W 4.994 0.142 53.304", "Si 2.431 4.580 53.304", "Si 3.707 2.371 53.304", "W -0.784 5.700 46.462", "Si 0.503 3.471 46.461", "Si 1.779 1.259 46.461", "W 4.992 0.143 48.740", "Si 2.430 4.582 48.743", "Si 3.705 2.371 48.743", "W 6.919 1.253 51.021", "Si 4.356 5.692 51.021", "Si 5.632 3.482 51.021", "W 1.144 2.364 53.304", "Si 2.431 0.135 53.304", "Si -0.143 4.593 53.304"]}, "notes_on_the_results": {"warnings": ["On some of the other sites r²SCAN's Fermi level reaches a band edge, which limits their shifts.", "In r²SCAN the fit leaves WSi₂ under a mean pressure of 7.7 GPa, which can move a misfitting dopant's energy there by tenths of an eV from a relaxed film's.", "At the interface, the lowest site is a distorted one only at the higher density, and the lower density's values take an undistorted one.", "On one or more of the main sites, an atom beside Bi bonds to one beside its copy in the next cell. A lone dopant may not be able to take that form, so any values at the lower density are the better guide.", "In r²SCAN the segregation energy from Si changes by +0.19 eV at the lower density, so the main value isn't a lone dopant's.", "In r²SCAN the segregation energy from WSi₂ changes by +0.29 eV at the lower density, so the main value isn't a lone dopant's."]}, "run_times": ["r²SCAN relaxation in our DFT code, 45 runs (148 to 149 atoms): 126 to 406 s each on 16 vCPUs (AMD EPYC, Intel Xeon).", "search of the dopant's sites with the learned potential PET-MAD (148 atoms): 646 s on 16 vCPUs (AMD EPYC).", "r²SCAN single point in our DFT code, 26 runs (2 to 148 atoms): 3 to 415 s each on 16 vCPUs (AMD EPYC).", "HSE06 single point in our DFT code, 12 runs (148 atoms): 211 to 351 s each on 32 vCPUs (AMD EPYC).", "r²SCAN relaxation in our DFT code, 5 runs (592 atoms): 897 to 1,907 s each on 60 vCPUs (Intel Xeon).", "r²SCAN single point in our DFT code, 5 runs (592 atoms): 526 to 1,014 s each on 60 vCPUs (Intel Xeon).", "r²SCAN band edges of a bulk crystal in our DFT code, 2 runs (2 atoms): 5 s each on 16 vCPUs (AMD EPYC).", "HSE06 band edges of a bulk crystal in our DFT code (2 atoms): 7 s on 16 vCPUs (AMD EPYC)."]}